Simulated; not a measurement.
{"formula": "Ba5SrAu4", "space_group": "C2/m", "property": "Mössbauer parameters", "of": {"nucleus": "197Au"}, "method": {"name": "r²SCAN", "program": "dft", "known_error": "Those of linear gold(I) were 11 to 38% too small, and those of square-planar gold(III) up to 1.9 mm/s off, most of all where the measured one is near zero."}, "notes": ["Spin–orbit coupling is left out, which can move the gradients at and beside Au. In our tests it moved some heavy elements' by next to nothing, and Bi's in Bi₂Se₃ by over half.", "The line was fitted to shifts from −1.47 to +2.45 mm/s, so one outside that range may be further off."], "structure": {"cell": {"a": 20.308, "b": 4.69, "c": 9.349, "beta": 103.89}, "sites": [["Ba", "2a", 0, 0, 0], ["Ba", "4i", 0.3339, 0, 0.6511], ["Ba", "4i", 0.3374, 0, 0.1766], ["Sr", "2c", 0, 0, 0.5], ["Au", "4i", 0.1658, 0, 0.5898], ["Au", "4i", 0.4994, 0, 0.7449]], "relaxed_in": "r²SCAN", "starting_structure": "a calculated one from the Alexandria database"}, "values": {"sites": {"Au1": {"isomer_shift_mm_per_s": null, "quadrupole_splitting_mm_per_s": -0.82, "Vzz_1e21_V_per_m2": -7.45, "asymmetry": 0.47, "Vzz_axis": "along its bonds to Ba and Sr"}, "Au2": {"isomer_shift_mm_per_s": null, "quadrupole_splitting_mm_per_s": 0.88, "Vzz_1e21_V_per_m2": 8.22, "asymmetry": 0.27, "Vzz_axis": "towards a neighbouring Ba"}}}, "ground_state": {"method": "r²SCAN", "program": "dft", "energy_above_hull_meV_per_atom": 29, "magnetic_order": "none"}, "notes_on_the_results": {"notes": ["The parameters are for atoms at rest. Velocities are for the γ ray of 77.3 keV. The splitting has the sign of eQVzz, for the ground level's tabulated quadrupole moment Q of +547 mb (Stone, IAEA, INDC(NDS)-0833, 2021). A site's number counts its element's sites in the structure's order.", "At Au1 the isomer shift comes out as +8.78 mm/s.", "At Au2 the isomer shift comes out as +8.59 mm/s.", "By Löwdin's projections in the DFT code, Au1's d orbitals hold 9.70 electrons, and dxy + dx²−y² − (dxz + dyz)/2 − dz² is −0.01, with z along the axis of Vzz; Au2's d orbitals hold 9.72 electrons, and dxy + dx²−y² − (dxz + dyz)/2 − dz² is +0.02, with z along the axis of Vzz. These counts move charge from anions to cations, so they compare only between sites with like neighbours, and to about 0.03 electron. A positive imbalance makes Vzz more positive, but uneven p orbitals, which aren't counted, often outweigh it.", "The isomer shift is against a source in Pt, from the density at the nucleus by a straight line that is fitted to the measured shifts of 12 sites. It misses those by nearly a fifth of their range, so the shift isn't given as a value."]}, "run_times": {"this_property": ["r²SCAN single point with electric field gradients (10 atoms, 972 k-points): 71 s on 16 vCPUs (Intel Xeon).", "r²SCAN single point with electric field gradients on a coarser k-mesh as a check (10 atoms, 525 k-points): 2.2 min on 4 vCPUs (Intel Xeon).", "r²SCAN single point (10 atoms, 240 k-points): 23 s on 16 vCPUs (AMD EPYC).", "Together these used 34 vCPU-minutes."]}}